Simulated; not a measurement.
{"formula": "Ca2ZnIrO6", "space_group": "C2/m", "property": "band gap and magnetic moments under pressure", "method": {"name": "r²SCAN, from cells of slightly less and more volume with the shape and atoms relaxed, at 0 K", "program": "dft", "known_error": "In our tests of r²SCAN on nine mostly stiff crystals without moments, the gap's dE/d ln V was on average 1.0 eV from the measured one and its dE/dP 7 meV per GPa, though a soft crystal's error per GPa can be many times that, and those tests say nothing of a magnet's slopes."}, "notes": ["The slopes leave out spin–orbit coupling, which can change them.", "The remaining notes are on the crystal's structure and ground state.", "With spin–orbit coupling a gap in r²SCAN is usually too narrow, so it needn't be nearer the real one than the gap without.", "The magnetic orders were compared without spin–orbit coupling, which is strong on Ir, and can change which is lowest.", "r²SCAN can choose the wrong magnetic order, or give one to a crystal that really has none."], "caution": "Some of these results are doubtful; see the notes after them.", "values": {"gap_slope_with_pressure_meV_per_GPa": -7.4, "gap_slope_with_log_volume_eV": 1.1, "least_direct_gap_slope_with_log_volume_eV": 0.84, "log_moment_slope_with_log_volume": 0.15, "hydrostatic_bulk_modulus_GPa": 150}, "structure": {"cell": {"a": 9.444, "b": 5.451, "c": 5.508, "beta": 124.85}, "sites": [["Ca", "4i", 0.2491, 0, 0.7315], ["Zn", "2a", 0, 0, 0], ["Ir", "2d", 0, 0.5, 0.5], ["O", "4i", 0.2627, 0, 0.1623], ["O", "8j", 0.0564, 0.2545, 0.3165]], "relaxed_in": "r²SCAN", "starting_structure": "a calculated one from the Alexandria database"}, "ground_state": {"method": "r²SCAN", "program": "dft", "energy_above_hull_meV_per_atom": 14, "band_gap_eV": 0.6, "band_gap_with_spin_orbit_eV": 0.43, "magnetic_order": "antiferromagnetic"}, "notes_on_the_results": {"notes": ["With 2% less and more volume (steps of 0.02 in ln V), and the shape and atoms relaxed, in the same magnetic order, the pressure changes by +3.14 and −2.84 GPa, which is a bulk modulus of 150 GPa. Each 1% of volume changes a by 0.36%, b by 0.36% and c by 0.17%, and the angles too.", "The r²SCAN gap changes by −22 meV when squeezed and by +22 meV when stretched, so dE/d ln V is 1.10 eV and dE/dP is −7.4 meV per GPa.", "The least direct gap changes by −18 meV when squeezed and by +16 meV when stretched, so its dE/d ln V is 0.84 eV and its dE/dP is −5.6 meV per GPa.", "The integral of the spin density's size, which is 0.29 μB per atom, changes by −0.31% when squeezed and by +0.30% when stretched, so d ln m/d ln V is 0.15.", "A slope of under 1 eV in the volume is within the method's error, so even its sign is unsure.", "The remaining notes are on the crystal's structure and ground state.", "Without a U, the gap in r²SCAN of a compound with moments on an open d shell can be several times too narrow."]}, "run_times": {"this_property": ["r²SCAN relaxation in a fixed cell, 9 runs (20 atoms, 168 k-points, spin-polarised): from 25 s (2 steps) to 55 s (4 steps) on 16 vCPUs (AMD EPYC), summing to 5.7 min.", "r²SCAN single point with band energies, 3 runs (20 atoms, 168 k-points, spin-polarised): from 25 s (bands at 64 k-points) to 29 s (bands at 96 k-points) on 16 vCPUs (AMD EPYC), summing to 82 s.", "Together these used 1.9 vCPU-hours."]}}